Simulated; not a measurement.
{"formula": "NiSi", "space_group": "Pnma", "property": "dilute substitutional solute", "of": {"solute": "Pt"}, "method": {"name": "r²SCAN supercell, relaxed in a fixed cell and corrected for its strain", "program": "dft", "known_error": "In pure non-magnetic metals, plain r²SCAN missed 22 measured heats of solution by 0.13 eV on average and up to 0.5, 32 changes of volume by 0.6 Å³ and up to 3.8, with transition metals' the worst, and 18 bindings with a vacancy by 0.07 eV and up to 0.2, and all three heats at saturation were 0.3 to 0.7 eV too high; no compound was checked."}, "notes": ["One atom of Pt took the place of one of Ni or Si in a supercell of 64 atoms that repeats every 10.1 Å, and the atoms were relaxed in the fixed cell. Each of two unlike sites was calculated.", "No site between the atoms was calculated. Each relaxation kept its starting symmetry, so a lower form with less would have been missed. Zero-point motion and the entropy of vibrations are left out."], "caution": "The crystal's structure or ground state is in some doubt; see the notes after the results.", "values": {"replaces": "Ni", "heat_of_solution_from_its_element_eV": -1.14, "chemical_potential_of_the_replaced_atom_for_that_heat_from_its_element_eV": -0.85, "heat_of_solution_at_saturation_eV": 0.16, "change_of_volume_Å3_per_solute_atom": 6.6}, "structure": {"cell": {"a": 5.104, "b": 3.354, "c": 5.558}, "sites": [["Ni", "4c", 0.0078, 0.25, 0.1888], ["Si", "4c", 0.1787, 0.25, 0.5841]], "relaxed_in": "r²SCAN", "starting_structure": "a measured one from the Crystallography Open Database"}, "ground_state": {"method": "r²SCAN", "program": "dft", "energy_above_hull_meV_per_atom": 0, "magnetic_order": "none"}, "notes_on_the_results": {"notes": ["Its heat of solution on Ni is −1.14 eV, counted from fcc Pt (space group Fm-3m), so dissolving it gives off heat. That is for the growth of the host that favours the solute most, with a chemical potential, counted from the element at 0 K, of −0.85 eV for Ni, in equilibrium with solid NiSi₂ from the Materials Project. It would be 0.95 eV on Si, in the growth that favours each. At saturation the heat on Ni is 0.16 eV, with chemical potentials, counted from the elements at 0 K, of −1.08 eV for Pt and −0.62 eV for Ni, in equilibrium with solid NiPtSi₂ (structure by analogy). The higher that is, the less dissolves.", "Relaxing moves the nearest atoms: 6 Si by 0.10 Å outwards on average; 4 Ni by 0.03 Å outwards on average. By the cell's stress and the host's bulk modulus, each atom of Pt would swell the crystal by 6.6 Å³, or 56% of a mean atom's volume. For the fixed cell's strain, 0.02 eV has been taken off its energy there. The Pt has next to no moment.", "The remaining notes are on the crystal's structure and ground state.", "Learned potentials relaxed some other structures of this formula and put them higher, and DFT didn't calculate them, so one may still be lower."]}, "run_times": {"this_property": ["Choice of a supercell: 2 s on 16 vCPUs (Intel Xeon).", "r²SCAN single point, 6 runs: from 8 s (8 atoms, 1,536 k-points) to 3.8 min (64 atoms, 192 k-points) on 16 vCPUs (AMD EPYC), summing to 10 min.", "r²SCAN single point (8 atoms, 1,536 k-points): 13 s on 4 vCPUs (AMD EPYC).", "r²SCAN relaxation in a fixed cell, 4 runs (64 atoms, 3×3×3 k-mesh): from 49 s (4 steps) to 77 s (6 steps) on 16 vCPUs (AMD EPYC), summing to 3.9 min.", "Together these used 3.8 vCPU-hours.", "Its runs, timed or not, include those on the perfect crystal, but not any shared ones behind its elements' energies and its competing phases."]}}